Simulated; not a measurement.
{"formula": "Y3Al", "space_group": "P6_3/mmc", "property": "relaxed structure and formation energy", "method": {"name": "r²SCAN", "program": "dft", "known_error": "On alloys and other crystals with few anions or none in our tests, it missed measured formation enthalpies by 0.05 eV per atom and volumes by 1.5% on average. Its competing phases and elements may have used any of our builds. Put on one zero, their energies agreed within 0.13 meV per atom in nine of ten, but about one magnetic run in fifty ended in another state."}, "notes": ["A learned potential took the relaxation's first steps, and DFT finished it. No distortion of lower symmetry was looked for, except any that an order of spins or orbitals brings, so the crystal may be unstable against one.", "The hull is built from a list of measured and predicted phases of these elements, in the same method. Most of those were relaxed by a learned potential and then loosely by DFT, which in a few left the potential's cell as it was.", "In our tests the cohesive energies of 22 transition metals missed by 0.4 eV per atom on average, and a compound carries its elements' errors in proportion.", "The states at the Fermi level are averaged over about 0.1 eV.", "The formation energy is relative to hcp Y (ferromagnetic in r²SCAN, unlike the real metal; the moments lower that metal by about 40 meV per Y atom) and fcc Al."], "caution": "Some of these results are doubtful; see the notes after them.", "values": {"formation_energy_eV_per_atom": -0.209, "energy_above_hull_meV_per_atom": 43, "cohesive_energy_eV_per_atom": 4.2, "band_gap_eV": 0.0, "states_at_fermi_level_per_eV_per_atom": 0.92, "unenhanced_sommerfeld_coefficient_mJ_per_K2_per_mol_of_atoms": 2.17, "density_g_per_cm3": 4.42, "volume_Å3_per_atom": 27.6, "magnetic_order": "ferromagnetic", "kind_of_order_is_decided_in_this_method": false, "net_moment_μB_per_formula_unit": 1.38, "dimensions_of_bonding": 3, "is_polar": false, "nearest_neighbours_Å": {"Y–Y": 3.27, "Y–Al": 3.33}, "neighbours": {"Y": "8 Y (2 at 3.27, 4 at 3.42 and 2 at 3.54 Å) and 4 Al (2 at 3.33 and 2 at 3.41 Å) [anticuboctahedron]", "Al": "12 Y (6 at 3.33 and 6 at 3.41 Å) [anticuboctahedron]"}, "lowest_mixture_of_other_formulas": [{"formula": "Y2Al", "space_group": "Pnma", "share_of_atoms": 0.75, "formation_energy_eV_per_atom": -0.336, "structure_is_from": "the Materials Project"}, {"formula": "Y", "share_of_atoms": 0.25}], "energy_above_that_mixture_meV_per_atom": 43}, "structure": {"cell": {"a": 6.812, "c": 5.494}, "sites": [["Y", "6h", 0.8266, 0.6532, 0.25], ["Al", "2c", "1/3", "2/3", 0.25]], "relaxed_in": "r²SCAN", "before_relaxation": {"source": "a calculated one from the Open Quantum Materials Database", "space_group": "P6_3/mmc", "cell": {"a": 6.871, "c": 5.318}, "sites": [["Y", "6h", 0.8252, 0.6504, 0.25], ["Al", "2c", "1/3", "2/3", 0.25]]}}, "notes_on_the_results": {"notes": ["Another structure of this formula, one from Alexandria in space group Immm, lies 8 meV per atom below the crystal. That structure has a formation energy of −0.217 eV per atom and 28.3 Å³ per atom, and is listed with 4 atoms in its primitive cell. On its own mesh of k-points, that structure's gap is zero in r²SCAN.", "The relaxed crystal is itself among the listed phases, one built by analogy with a form of Dy₃Al.", "The magnetic order is undecided, since the lowest states are too close to rank with confidence. DFT often gives a metal weak moments that the real one lacks, so this one's may not be real."]}, "run_times": {"relaxation_and_ground_state": ["The learned potential PET-MAD, first guess at the structure, which DFT may not use (8 atoms): 11 s on 4 vCPUs (AMD EPYC).", "r²SCAN single point, 13 runs (8 atoms): from 4 s (175 k-points, light settings) to 20 s (640 k-points, spin-polarised) on 4 vCPUs (AMD EPYC), summing to 2.6 min.", "r²SCAN single point, 4 runs (spin-polarised): from 6 s (16 atoms, 126 k-points, light settings) to 27 s (16 atoms, 320 k-points) on 16 vCPUs, summing to 55 s.", "r²SCAN relaxation, 2 runs (spin-polarised): 16 s (8 atoms, 252 k-points, 5 steps) and 50 s (16 atoms, 320 k-points, 4 steps) on 16 vCPUs (Intel Xeon).", "r²SCAN single point with band energies (8 atoms, 640 k-points, bands at 106 k-points, spin-polarised): 28 s on 16 vCPUs (Intel Xeon).", "Together these used 51 vCPU-minutes."]}}